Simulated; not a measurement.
{"material": "amorphous SiO₂/largely crystalline HfO₂ with an oxide layer of Dy, at 3.6×10¹⁴ cations/cm²", "family": "thinner and thicker dipole layers between amorphous silica and largely crystalline hafnia", "design": {"dopant": "Dy", "codopant": null, "share": 50, "cations": 4}, "added_cations_1e14_per_cm2": {"Dy": 3.63}, "method": "Learned potentials made this structure. NEP89 quenched the two films, and PET-MAD relaxed them, and then, with every mass set to 25 u, melted the middle of the stack at 5000 K, held it at 3200 K for 4.5 ps, cooled it to 1400 K in 9 ps and then to 100 K, and relaxed it. r²SCAN in our DFT code at 500 eV (PAW, Γ point, dipole correction) then relaxed it for up to 12 steps, towards 0.12 eV/Å. Atoms tagged 0 stayed where the potentials put them, and those tagged 2 moved as one body. The undoped stacks' and crystalline oxides' values were calculated beforehand in our DFT code, with the same PAW files. A threshold shift is the vacuum step of a blank, which is the same stack with a layer of HfO₂, less this stack's. The learned potential is poor for open 4f shells, so it melted Y in place of Dy, and only the DFT relaxation tells the two apart. There Dy is trivalent, with its 4f electrons held in the core, so their levels are left out of the gap. The blank's layer has as many cations as this one. What HSE06 adds to the blank is taken from a blank with eight. No cell was tested for whether bonds still join the silica to the hafnia.", "check_against_measurements": "At this dose the method failed its check. With La, Al and Y, mean shifts from the blank were 0.165 V off, where predicting no shift gives 0.166, though the three came out in the measured order. From the stack with no layer, which wasn't the check's zero, they were 0.05 V off. The measured values were interpolated or scaled from other doses, and the other elements and quantities are unchecked at this one. Measured with Dy alone, in other stacks: about −0.25 V from a 1 nm cap, of which an unknown share reached the interface (Van Elshocht et al., Journal of Vacuum Science and Technology B 27, 209, 2009).", "limits": "There is no silicon channel, gate metal or fixed charge, and the layer was put at the interface by hand. The potentials have no explicit long-range electrostatics. PET-MAD's energies favour large dipoles more than r²SCAN's do, so it probably exaggerates differences between layers. The slab's free faces can set its gap. The melt's height is fixed by an assumed volume for each oxide, which the added thickness mostly repeats.", "note": "This is one small glass. Its step scatters from glass to glass by 0.6 to 1.2 V, depending on the layer, so only the mean of many is a prediction. A state's shares are as our DFT code divides it among the atoms, and another division would give other shares.", "caution": "Some of these results are doubtful; see the notes after them.", "zero_of_the_shifts": "The blank only adds HfO₂ to HfO₂, which should shift nothing, yet its vacuum step lies 0.21 ± 0.05 V from that of the stack with no layer, for an unknown cause. So the zero of these shifts is unsure by about that much, and those from the blank were mostly more negative than the measured ones. This layer's mean shift is negative from the blank and positive from the stack with no layer, so the calculation doesn't show which way it moves a threshold.", "threshold_shift_of_all_cells_V": {"mean": -0.096, "standard_error": 0.072, "cells": 127, "mean_from_the_stack_with_no_layer": 0.116}, "r2SCAN": {"vacuum_step_hafnia_less_silica_eV": -0.487, "slab_gap_eV": 3.987, "highest_filled_state_shares": {"O": 0.95, "Si": 0.0, "Hf": 0.03, "Dy": 0.02}, "lowest_empty_state_shares": {"O": 0.67, "Si": 0.27, "Hf": 0.02, "Dy": 0.04}, "threshold_shift_V": -0.826, "largest_force_left_eV_per_angstrom": 0.097, "dopants": {"Dy": {"effective_coordination_number": 5.01, "oxygen_bond_angstrom": 2.255, "share_of_its_oxygens_on_Si": 0.35, "share_of_its_oxygens_on_Hf": 0.71}}, "Si_O_Si_bridges": 45, "oxygens_on_one_Si": 6, "O_O_bonds": 0}, "structure_from_the_learned_potentials": {"cell_angstrom": [10.5, 10.5, 28.0], "elements": "O Si O Si O O O Si Si Si Si O O O O O O O Si O O O O O O O O Si Si O O O Si Si Si Si O O O O O Si O Si Si O O Si O O O Si Si Si O O Si O O O O O O O O O O Si Si O O Si O O O O Hf O Hf O Hf O O O O O O O Hf O O O O Hf O Hf Hf Hf Hf Hf O O O O O O O O Hf Hf O O O O O O O O Hf Hf O O Hf O Hf O O Hf O Hf O Hf O O Hf O Hf O Hf Hf O Hf O O Dy Dy O O O O Dy Dy O O", "tags": "1110001101110111100011001101110100101100111100011110000000010000010000011221121111111212211212212211222212111121112221121222222221121121221211221111111111", "positions_angstrom": [[8.55, 6.031, 12.056], [2.341, 2.158, 12.105], [6.904, 2.25, 10.311], [8.991, 2.382, 6.428], [5.299, 9.043, 7.327], [9.316, 6.219, 5.342], [7.947, 8.055, 16.898], [9.837, 1.351, 11.374], [4.609, 7.704, 7.91], [2.118, 4.948, 11.421], [7.032, 2.314, 11.945], [1.754, 9.981, 10.343], [9.418, 9.768, 7.689], [0.702, 2.155, 11.653], [7.293, 5.159, 9.897], [3.12, 6.26, 11.445], [4.424, 5.098, 9.575], [3.86, 3.095, 8.215], [1.38, 1.75, 6.787], [6.755, 5.609, 5.334], [2.727, 3.752, 12.318], [4.616, 7.639, 9.563], [10.026, 8.776, 5.341], [5.055, 3.831, 6.076], [6.863, 3.958, 12.324], [9.15, 1.177, 9.889], [8.08, 2.36, 7.782], [4.507, 6.361, 10.582], [10.052, 6.325, 11.417], [0.37, 7.747, 11.773], [10.437, 7.407, 7.54], [8.62, 1.884, 12.339], [5.292, 5.45, 6.008], [2.692, 6.386, 6.359], [2.566, 0.717, 9.513], [8.342, 5.941, 8.968], [5.77, 6.215, 11.654], [9.777, 5.961, 9.834], [0.071, 2.704, 6.7], [8.96, 0.892, 5.723], [1.98, 4.409, 9.876], [4.093, 7.986, 15.579], [0.636, 5.269, 11.964], [0.487, 9.234, 11.09], [9.948, 10.167, 6.191], [8.339, 5.241, 7.527], [8.464, 3.611, 5.509], [7.686, 1.469, 9.1], [10.184, 10.346, 12.007], [5.236, 0.923, 16.989], [6.158, 1.305, 12.786], [4.161, 2.634, 6.693], [5.199, 0.071, 7.842], [8.218, 5.172, 5.908], [0.951, 0.298, 6.189], [2.693, 2.35, 6.021], [10.4, 7.28, 5.909], [2.547, 5.174, 7.452], [3.906, 0.121, 8.82], [9.977, 8.972, 9.917], [8.208, 7.57, 8.808], [5.4, 6.366, 7.375], [3.919, 6.022, 5.325], [6.625, 0.3, 8.55], [1.715, 1.569, 8.35], [3.029, 1.71, 10.687], [4.995, 1.237, 6.716], [9.597, 8.398, 8.539], [3.162, 4.442, 8.78], [3.12, 7.67, 7.253], [1.366, 6.71, 5.507], [7.168, 5.362, 11.497], [7.771, 1.349, 17.413], [1.812, 9.757, 22.671], [1.813, 6.259, 22.675], [5.781, 2.88, 15.168], [3.922, 4.596, 18.479], [1.81, 2.757, 22.671], [9.266, 7.589, 15.257], [2.786, 7.628, 16.536], [3.857, 0.958, 18.464], [2.824, 6.3, 18.692], [2.743, 2.761, 18.883], [5.382, 6.309, 18.989], [7.689, 4.199, 17.635], [4.217, 4.509, 20.662], [8.356, 8.211, 13.657], [9.466, 4.515, 20.66], [2.963, 8.008, 22.247], [2.83, 9.691, 18.345], [0.118, 9.771, 19.054], [9.47, 8.007, 20.662], [0.326, 6.364, 15.21], [2.959, 1.008, 22.244], [6.738, 1.01, 20.858], [1.272, 6.147, 16.977], [0.377, 9.757, 21.142], [5.628, 6.259, 21.146], [3.921, 8.001, 18.556], [9.338, 8.092, 18.578], [9.463, 1.014, 20.659], [1.492, 4.509, 20.857], [9.503, 9.761, 22.61], [9.501, 2.762, 22.611], [6.748, 10.236, 15.255], [9.505, 6.259, 22.617], [8.194, 6.358, 18.783], [3.715, 9.473, 15.089], [6.685, 9.895, 17.238], [9.377, 4.629, 18.6], [6.742, 4.51, 20.856], [2.698, 1.324, 16.728], [7.397, 5.953, 15.438], [5.354, 9.729, 18.966], [4.213, 1.009, 20.661], [7.064, 6.259, 22.674], [4.254, 9.76, 22.619], [4.512, 6.809, 14.61], [6.349, 2.775, 17.087], [8.209, 1.01, 22.243], [0.164, 1.132, 16.996], [4.254, 6.256, 22.615], [8.213, 8.008, 22.246], [1.497, 8.008, 20.855], [2.959, 4.507, 22.246], [7.061, 2.761, 22.673], [6.744, 8.008, 20.857], [5.624, 2.76, 21.145], [7.063, 9.758, 22.672], [9.433, 0.864, 18.538], [10.388, 2.753, 19.015], [5.625, 9.758, 21.146], [5.258, 8.056, 16.869], [0.172, 7.977, 17.12], [0.374, 2.759, 21.142], [5.283, 4.797, 16.892], [8.211, 4.51, 22.245], [1.488, 1.008, 20.855], [1.408, 2.772, 17.389], [0.376, 6.26, 21.146], [5.311, 2.816, 18.866], [6.785, 6.228, 17.355], [4.219, 8.014, 20.664], [4.251, 2.758, 22.614], [1.458, 9.836, 16.424], [4.764, 0.917, 14.575], [0.076, 4.39, 17.037], [2.579, 4.443, 16.897], [10.052, 9.514, 15.149], [8.131, 9.752, 18.697], [5.7, 5.031, 14.563], [8.431, 10.241, 13.895], [0.187, 6.21, 18.949], [2.863, 1.36, 13.363]]}, "structure_after_r2SCAN": {"cell_angstrom": [10.5, 10.5, 28.0], "elements": "O Si O Si O O O Si Si Si Si O O O O O O O Si O O O O O O O O Si Si O O O Si Si Si Si O O O O O Si O Si Si O O Si O O O Si Si Si O O Si O O O O O O O O O O Si Si O O Si O O O O Hf O Hf O Hf O O O O O O O Hf O O O O Hf O Hf Hf Hf Hf Hf O O O O O O O O Hf Hf O O O O O O O O Hf Hf O O Hf O Hf O O Hf O Hf O Hf O O Hf O Hf O Hf Hf O Hf O O Dy Dy O O O O Dy Dy O O", "tags": "1110001101110111100011001101110100101100111100011110000000010000010000011221121111111212211212212211222212111121112221121222222221121121221211221111111111", "positions_angstrom": [[8.493, 6.107, 12.07], [2.12, 2.255, 11.972], [6.826, 2.334, 10.21], [8.991, 2.382, 6.428], [5.299, 9.043, 7.327], [9.316, 6.219, 5.342], [7.205, 8.266, 16.613], [9.724, 1.381, 11.33], [4.609, 7.704, 7.91], [2.046, 5.011, 11.376], [6.9, 2.414, 11.84], [1.773, 9.995, 10.363], [9.418, 9.768, 7.689], [0.526, 2.312, 11.455], [7.242, 5.253, 9.906], [3.059, 6.306, 11.395], [4.407, 5.116, 9.578], [3.86, 3.095, 8.215], [1.38, 1.75, 6.787], [6.755, 5.609, 5.334], [2.644, 3.804, 12.271], [4.605, 7.664, 9.554], [10.026, 8.776, 5.341], [5.055, 3.831, 6.076], [6.793, 4.017, 12.245], [9.052, 1.135, 9.86], [8.08, 2.36, 7.782], [4.462, 6.394, 10.568], [9.999, 6.39, 11.45], [0.309, 7.813, 11.816], [10.437, 7.407, 7.54], [8.465, 1.903, 12.251], [5.292, 5.45, 6.008], [2.692, 6.386, 6.359], [2.558, 0.718, 9.511], [8.342, 5.941, 8.968], [5.679, 6.251, 11.682], [9.754, 5.972, 9.864], [0.071, 2.704, 6.7], [8.96, 0.892, 5.723], [1.947, 4.442, 9.843], [3.365, 8.192, 15.296], [0.591, 5.327, 11.964], [0.472, 9.29, 11.11], [9.948, 10.167, 6.191], [8.339, 5.241, 7.527], [8.464, 3.611, 5.509], [7.639, 1.488, 9.077], [10.157, 10.426, 11.962], [4.495, 1.136, 16.675], [5.97, 1.418, 12.643], [4.161, 2.634, 6.693], [5.199, 0.071, 7.842], [8.218, 5.172, 5.908], [0.951, 0.298, 6.189], [2.693, 2.35, 6.021], [10.4, 7.28, 5.909], [2.547, 5.174, 7.452], [3.906, 0.121, 8.82], [10.037, 8.97, 9.89], [8.208, 7.57, 8.808], [5.4, 6.366, 7.375], [3.919, 6.022, 5.325], [6.625, 0.3, 8.55], [1.715, 1.569, 8.35], [2.953, 1.784, 10.645], [4.995, 1.237, 6.716], [9.597, 8.398, 8.539], [3.162, 4.442, 8.78], [3.12, 7.67, 7.253], [1.366, 6.71, 5.507], [7.114, 5.444, 11.512], [6.997, 1.574, 17.166], [1.022, 9.992, 22.355], [1.023, 6.494, 22.359], [5.129, 3.08, 14.868], [3.151, 4.827, 18.163], [1.021, 2.992, 22.356], [8.519, 7.789, 14.946], [2.043, 7.843, 16.232], [3.085, 1.192, 18.15], [2.048, 6.522, 18.389], [1.96, 3.0, 18.579], [4.611, 6.529, 18.666], [6.925, 4.433, 17.326], [3.427, 4.744, 20.346], [7.686, 8.411, 13.302], [8.677, 4.75, 20.344], [2.173, 8.243, 21.931], [2.074, 9.915, 18.044], [-0.638, 10.002, 18.722], [8.681, 8.242, 20.346], [-0.408, 6.594, 14.868], [2.17, 1.243, 21.928], [5.948, 1.245, 20.542], [0.511, 6.37, 16.654], [-0.413, 9.992, 20.826], [4.838, 6.494, 20.83], [3.15, 8.216, 18.251], [8.595, 8.305, 18.264], [8.674, 1.249, 20.343], [0.702, 4.744, 20.541], [8.714, 9.996, 22.294], [8.712, 2.997, 22.295], [6.093, 10.359, 15.02], [8.715, 6.494, 22.301], [7.427, 6.579, 18.477], [3.036, 9.685, 14.82], [5.943, 10.093, 17.01], [8.614, 4.859, 18.29], [5.952, 4.746, 20.54], [1.931, 1.544, 16.456], [6.663, 6.183, 15.126], [4.586, 9.956, 18.662], [3.424, 1.244, 20.345], [6.274, 6.494, 22.358], [3.464, 9.995, 22.303], [3.769, 6.997, 14.337], [5.604, 3.005, 16.803], [7.419, 1.245, 21.927], [-0.607, 1.366, 16.671], [3.464, 6.492, 22.299], [7.424, 8.243, 21.93], [0.707, 8.244, 20.54], [2.17, 4.742, 21.93], [6.271, 2.996, 22.357], [5.954, 8.243, 20.541], [4.834, 2.995, 20.829], [6.273, 9.993, 22.356], [8.681, 1.096, 18.227], [9.623, 2.985, 18.694], [4.835, 9.993, 20.83], [4.521, 8.257, 16.582], [-0.561, 8.18, 16.815], [-0.416, 2.994, 20.826], [4.523, 5.013, 16.556], [7.422, 4.745, 21.929], [0.698, 1.243, 20.539], [0.64, 3.004, 17.078], [-0.414, 6.495, 20.83], [4.526, 3.047, 18.551], [6.026, 6.458, 17.053], [3.429, 8.25, 20.348], [3.461, 2.994, 22.298], [0.718, 10.062, 16.141], [4.275, 1.048, 14.356], [-0.695, 4.631, 16.718], [1.823, 4.666, 16.581], [9.313, 9.713, 14.899], [7.383, 9.967, 18.423], [4.976, 5.231, 14.268], [7.73, 10.443, 13.641], [-0.586, 6.437, 18.638], [2.406, 1.381, 13.232]]}, "notes_on_the_results": {"known_limit": "Where our DFT code holds a lanthanide's 4f shell in the core, it uses pslibrary's PAW files with an added f projector. That projector was set by agreement with VASP, so a repeat in VASP isn't wholly independent. "}, "run_times": ["melt and quench of 2 cells with the learned potential PET-MAD, 64 runs (154 atoms): 2,453 to 8,651 s each on 4 vCPUs (AMD EPYC, Intel Xeon).", "r²SCAN relaxation in our DFT code, 128 runs (154 atoms): 119 to 1,497 s each on 16 vCPUs (AMD EPYC, Intel Xeon).", "HSE06 single point in our DFT code, 4 runs (154 atoms): 420 to 805 s each on 16 vCPUs (AMD EPYC, Intel Xeon)."]}